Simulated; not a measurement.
{"formula": "CaLa2AlN", "space_group": "P4/mmm", "property": "relaxed structure and formation energy", "method": {"name": "r²SCAN+rVV10", "program": "dft", "known_error": "On compounds with a large volume per atom in our tests, it missed measured formation enthalpies by 0.06 eV per atom and volumes by 1.7% on average. Its competing phases and elements may have used one too. Put on one zero, their energies agreed within 0.13 meV per atom in nine of ten, but about one magnetic run in fifty ended in another state."}, "notes": ["A learned potential took the relaxation's first steps, and DFT finished it. No distortion of lower symmetry was looked for, except any that an order of spins or orbitals brings, so the crystal may be unstable against one.", "The hull is built from a list of measured and predicted phases of these elements, in the same method. Most of those were relaxed by a learned potential and then loosely by DFT, which in a few left the potential's cell as it was.", "The states at the Fermi level are averaged over about 0.1 eV.", "The formation energy is relative to fcc Ca, double hcp La, fcc Al and N₂ molecules.", "Our list of phases has no other structure of this formula, so none was compared."], "values": {"formation_energy_eV_per_atom": -0.862, "energy_above_hull_meV_per_atom": 0, "cohesive_energy_eV_per_atom": 4.71, "band_gap_eV": 0.0, "states_at_fermi_level_per_eV_per_atom": 0.34, "unenhanced_sommerfeld_coefficient_mJ_per_K2_per_mol_of_atoms": 0.81, "density_g_per_cm3": 4.71, "volume_Å3_per_atom": 25.3, "magnetic_order": "none", "dimensions_of_bonding": 3, "is_polar": false, "nearest_neighbours_Å": {"Ca–N": 2.44, "La–N": 2.54, "La–Al": 3.53}, "neighbours": {"Ca": "2 N at 2.44 Å (180° apart), 8 La at 3.53 Å and 4 Al at 3.60 Å", "La": "2 N at 2.54 Å (180° apart), 4 Ca at 3.53 Å, 4 Al at 3.53 Å and 4 La at 3.60 Å", "Al": "8 La at 3.53 Å and 4 Ca at 3.60 Å [cuboctahedron]", "N": "2 Ca at 2.44 Å and 4 La at 2.54 Å [NCa₂La₄ octahedron]"}, "lowest_mixture_of_other_formulas": [{"formula": "La3AlN", "space_group": "Pm-3m", "share_of_atoms": 0.542, "formation_energy_eV_per_atom": -0.906, "structure_is_from": "the Materials Project"}, {"formula": "Ca8Al3", "space_group": "P-1", "share_of_atoms": 0.275, "formation_energy_eV_per_atom": -0.186, "structure_is_from": "the Materials Project"}, {"formula": "La2AlN3", "space_group": "C2/c", "share_of_atoms": 0.1, "formation_energy_eV_per_atom": -1.646, "structure_is_by_analogy": true}, {"formula": "LaN", "space_group": "I4mm", "share_of_atoms": 0.083, "formation_energy_eV_per_atom": -1.593, "structure_is_from": "our own calculations"}], "energy_above_that_mixture_meV_per_atom": -23}, "structure": {"cell": {"a": 5.089, "c": 4.884}, "sites": [["Ca", "1a", 0, 0, 0], ["La", "2e", 0, 0.5, 0.5], ["Al", "1c", 0.5, 0.5, 0], ["N", "1b", 0, 0, 0.5]], "relaxed_in": "r²SCAN+rVV10", "before_relaxation": {"source": "a calculated one from the Alexandria database", "space_group": "P4/mmm", "cell": {"a": 5.1, "c": 4.91}, "sites": [["Ca", "1a", 0, 0, 0], ["La", "2e", 0, 0.5, 0.5], ["Al", "1c", 0.5, 0.5, 0], ["N", "1b", 0, 0, 0.5]]}}, "notes_on_the_results": {"notes": ["The LaN in the mixture lies 10 meV per atom below a measured form, which is in space group Fm-3m (COD 1537959).", "The relaxed crystal is itself among the listed phases, one from Alexandria.", "No lower state came from starting with parallel spins."]}, "run_times": {"relaxation_and_ground_state": ["The learned potential PET-MAD, first guess at the structure, which DFT may not use (5 atoms): 10 s on 4 vCPUs (Intel Xeon).", "r²SCAN+rVV10 single point, 5 runs (5 atoms): from 8 s (250 k-points, light settings) to 13 s (686 k-points) on 4 vCPUs (AMD EPYC), summing to 56 s.", "r²SCAN+rVV10 relaxation (5 atoms, 288 k-points, 5 steps): 14 s on 4 vCPUs (AMD EPYC).", "r²SCAN+rVV10 single point with band energies (5 atoms, 360 k-points, bands at 165 k-points): 11 s on 4 vCPUs (AMD EPYC).", "Together these used 6.1 vCPU-minutes."]}}